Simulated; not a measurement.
{"formula": "SnGe7Te8", "space_group": "R3m", "property": "surface energy and band edges", "of": {"face": "(0 1 -1 5)", "terminations": ["4 Te, with 3 Ge at 0.62 Å beneath it as cut", "4 Ge, with 4 Te at 0.63 Å beneath it as cut"]}, "method": {"name": "r²SCAN+rVV10 on a slab, with HSE06 for the band edges that are marked so", "program": "dft", "known_error": "In our tests on ten faces, ionisation energies were on average 0.4 eV off in HSE06 and 0.8 in r²SCAN, and up to 1.1 and 1.7 too low (MgO), and seven faces' affinities 0.3 and 0.4 eV off on average, and up to 0.9 and 1.2; the surface energy is untested."}, "notes": ["The slab's two sides differ, so its energy and stress are their means, and any pair of numbers is in the order of the terminations.", "The slab is bare and stoichiometric. A learned potential (PET-OMat) chose its cut and starting positions, from which r²SCAN+rVV10 relaxed it, with its middle held. A reconstruction may have been missed.", "The remaining notes are on the crystal's structure and ground state.", "The ground state's two gaps alone don't show whether spin–orbit coupling has inverted the bands."], "caution": "Some of these results are doubtful; see the notes after them.", "values": {"mean_surface_energy_J_per_m2": 0.37, "ionisation_energy_eV": [4.41, 4.4], "electron_affinity_eV": [4.04, 4.02], "ionisation_energy_hse06_eV": [4.49, 4.38], "electron_affinity_hse06_eV": [3.94, 3.83], "mean_tensile_surface_stress_averaged_over_directions_N_per_m": 0.3, "outer_atoms_move_out_from_slab_middle_A": [{"Te": -0.1}, {"Ge": -0.12}]}, "structure": {"cell": {"a": 8.415, "c": 21.837}, "sites": [["Sn", "3a", 0, 0, 0], ["Ge", "3a", 0, 0, 0.4979], ["Ge", "9b", 0.1672, 0.8328, 0.3267], ["Ge", "9b", 0.1662, 0.8338, 0.8279], ["Te", "3a", 0, 0, 0.2611], ["Te", "3a", 0, 0, 0.7614], ["Te", "9b", 0.1619, 0.8381, 0.5923], ["Te", "9b", 0.1685, 0.8315, 0.0964]], "relaxed_in": "r²SCAN+rVV10", "starting_structure": "an ordered model of a disordered alloy, made by putting other elements into a structure from the Materials Project or the Crystallography Open Database and relaxing it with the learned potential PET-OMat", "slab": {"atoms": 80, "thickness_A": 18.7, "surface_cell": {"a": 8.42, "b": 14.77, "gamma": 73.5}}}, "ground_state": {"method": "r²SCAN+rVV10", "program": "dft", "energy_above_hull_meV_per_atom": 30, "magnetic_order": "none"}, "notes_on_the_results": {"notes": ["The cut breaks 5.0 Ge–Te (2.83 to 3.13 Å) and 1.7 Sn–Te (2.98 to 3.23 Å) bonds per nm², besides 10.1 Ge–Te (3.26 to 3.30 Å) contacts, for the two new faces together.", "The values leave out spin–orbit coupling, which takes the crystal's gap from 0.37 to 0.35 eV, and can move both band edges. If it inverts the bands, the real face may have states that cross the gap.", "Another cut of this face gives 0.36 J/m², as the mean of its two sides.", "The remaining notes are on the crystal's structure and ground state.", "In r²SCAN+rVV10, a gap as narrow as this crystal's is often half the real one, or less."]}, "run_times": {"this_property": ["The learned potential PET-OMat, first guess at the structure, which DFT may not use (16 atoms): 10 s on 4 vCPUs (Intel Xeon).", "The learned potential PET-OMat, screening and relaxations of candidate slabs, 5 runs (at most 128 atoms): from 44 s (1 face) to 3.5 min (13 faces) on 16 vCPUs, summing to 7.8 min.", "r²SCAN+rVV10 single point, 29 runs: from 15 s (48 atoms, 4 k-points, cell with vacuum) to 6.6 min (96 atoms, 28 k-points, cell with vacuum) on 16 vCPUs, summing to 48 min.", "r²SCAN+rVV10 single point, 6 runs: from 32 s (16 atoms, 80 k-points) to 2.8 min (32 atoms, 40 k-points) on 4 vCPUs, summing to 8.1 min.", "r²SCAN+rVV10 relaxation in a fixed cell (48 atoms, 9 k-points, cell with vacuum, 5 steps): 6 s on one H100 GPU.", "r²SCAN+rVV10 relaxation in a fixed cell, 7 runs (cell with vacuum): from 58 s (48 atoms, 9 k-points, 5 steps) to 3.3 min (80 atoms, 9 k-points, 6 steps) on 16 vCPUs (AMD EPYC), summing to 14 min.", "r²SCAN+rVV10 single point with band energies, 4 runs (80 atoms, cell with vacuum): from 4.2 min (12 k-points, bands at 17 k-points) to 5.0 min (8 k-points, bands at 15 k-points) on 16 vCPUs, summing to 18 min.", "r²SCAN+rVV10 single point with band energies (16 atoms, 50 k-points, bands at 1 k-point): 17 s on 4 vCPUs (AMD EPYC).", "HSE06 single point with band energies (16 atoms, 50 k-points, bands at 3 k-points): 63 s on 16 vCPUs (AMD EPYC).", "HSE06 single point, 4 runs (48 atoms, 4 k-points, cell with vacuum): 31 to 87 min each on 32 vCPUs (AMD EPYC), summing to 4.2 h.", "Together these used 158 vCPU-hours and 6 s of an H100.", "These runs were for 9 cuts of its faces together."]}}